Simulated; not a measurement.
{"formula": "Ba4Sb6O19", "space_group": "I23", "property": "point defect", "of": {"defect": "interstitial H"}, "method": {"name": "DD-RSH-CAM supercell at one k-point, with the atoms held where r²SCAN left them after a search in PBEsol, and corrected for its size", "program": "VASP 6.6.1, with our DFT code for the band gap and the permittivities, and pydefect 0.10.1 for the correction", "known_error": "Hydrogen's levels were 0.13 eV from measured ones on average in eight semiconductors."}, "notes": ["Only a few of its possible places were calculated, so a lower one may have been missed. Only the nearest neighbours are listed, so longer bonds may be left out.", "The remaining notes are on the crystal's structure and ground state.", "The gap in r²SCAN is typically 20 to 30% too narrow, by our tests."], "caution": "Some of these results are doubtful; see the notes after them.", "values": {"host_band_gap_eV": 4.28, "stable_charges": [1, 0], "transition_levels": [{"charges": "+1/0", "above_valence_band_eV": 4.23, "below_conduction_band_eV": 0.05, "kind": "shallow donor"}]}, "structure": {"cell": {"a": 9.558}, "sites": [["Ba", "8c", 0.1518, 0.1518, 0.1518], ["Sb", "12e", 0.1596, 0.5, 0], ["O", "2a", 0, 0, 0], ["O", "12d", 0.363, 0, 0], ["O", "24f", 0.0179, 0.2907, 0.6575]], "relaxed_in": "r²SCAN", "starting_structure": "a calculated one from the Alexandria database"}, "ground_state": {"method": "r²SCAN", "program": "our DFT code", "energy_above_hull_meV_per_atom": 0, "magnetic_order": "none"}, "notes_on_the_results": {"notes": ["Charges from +1 to −1 were calculated, in a supercell of 58 atoms whose images lie 9.6 Å apart. There, at one k-point, VASP relaxed eleven defect structures with PBEsol, and then, with r²SCAN, the best at each charge that the defect held. A relaxation stops, often at its first step in the second functional, once it is predicted to gain under 4 meV more in the first or 8 meV in the second, and that gain is counted. One that runs out of steps may have up to 50 meV left. The size correction (after Kumagai and Oba) uses a static permittivity of 10.2.", "VASP then ran DD-RSH-CAM on three of the defect's structures and on the perfect cell, with the atoms held. Those are the states that were stable in r²SCAN or might become so, and the hybrid hasn't tested any other charge. The valence-band top is the perfect cell's highest level, moved by r²SCAN's step from its k-point to the true top, and the gap of 4.3 eV is DD-RSH-CAM's by our DFT code. These values leave out spin–orbit coupling, which narrows the ground state's gap by 0.02 eV. DD-RSH-CAM's share of exact exchange falls from 100% at short range to 28% at long range, which is the inverse of the crystal's electronic permittivity, and is half way between at 0.3 Å.", "As the Fermi level rises through the gap, the defect's charge goes from +1 to 0. (+1/0) is shallow: no deeper state of its electron was found, and a hydrogen-like model with a calculated band mass of 0.39 free-electron masses binds it by roughly 0.052 eV. No negative state was found to be stable in the gap.", "Counting from the valence-band top, the study from r²SCAN's energies, in HSE06's gap of 2.8 eV, has (+1/0) shallow, about 0.052 eV from its own band's edge by a hydrogen-like model.", "At a charge of +1, it has 1 O at 0.98 Å.", "In DD-RSH-CAM some of the charge is in a band at a charge of 0, so that state is left out.", "These further numbers aren't settled. A state at a charge of 0 isn't counted, since some of the charge is in a band. If it is counted, then by DD-RSH-CAM's own states, at +1, 0 and −1, (+1/0) lies 0.09 eV inside the conduction band. The energy of so spread an electron depends on the cell. At its one k-point, the perfect crystal's lowest empty level lies 0.52 eV above the conduction-band bottom, and the electron gains up to 0.52 eV by exchange with itself.", "A shallow level's depth isn't the hybrid's own, since the model takes its mass and permittivity from the study in r²SCAN. In our tests on nine oxides of Zn, Cd or main-group metals, DD-RSH-CAM's gap was always wider than the measured one, by 0.7 eV on average. So this gap may be too wide, and levels may lie nearer one edge or both than is given."]}, "run_times": {"this_property": ["Our DFT code, r²SCAN DFPT permittivity and Born charges with their ground state (29 atoms, 32 k-points, 32-point k-mesh for the field's response in a reduced basis): 3.5 min on 16 vCPUs (Intel Xeon).", "Our DFT code, RPA@r²SCAN dielectric matrix at one q-point with its ground state (29 atoms, 1 k-point, 1,821 empty bands, 150 eV screening cutoff): 56 s on 16 vCPUs (Intel Xeon).", "Our DFT code, DD-RSH-CAM single point (29 atoms, 3×3×3 k-mesh): 71 s on 16 vCPUs (Intel Xeon).", "Our DFT code, HSE06 single point (29 atoms, 3×3×3 k-mesh): 60 s on 16 vCPUs (Intel Xeon).", "Our DFT code, r²SCAN single point with band energies (29 atoms, 4×4×4 k-mesh, bands at 4 k-points): 27 s on 4 vCPUs (Intel Xeon).", "Our DFT code, r²SCAN DFPT Γ-point phonons, permittivity and Born charges with their ground state (29 atoms, 32 k-points, 32-point k-mesh for the field's response in a reduced basis): 14 min on 16 vCPUs (Intel Xeon).", "pydefect, finite-size charge corrections, 18 runs: 3 to 4 s each on 4 vCPUs (AMD EPYC), summing to 55 s.", "Its runs, timed or not, include those on the perfect crystal, and the semilocal search for the defect's structures."]}}